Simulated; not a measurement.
{"formula": "V8Cr2Ir", "space_group": "C2/m", "property": "electric field gradients and quadrupole couplings", "method": {"name": "r²SCAN", "program": "dft", "known_error": "These runs use's own PAW data, which differ from the ground state's."}, "notes": ["The gradients are for atoms at rest. Vzz is the tensor's principal value of largest size. A coupling is the size of eQVzz/h, for the isotope's tabulated quadrupole moment Q (Stone, IAEA, INDC(NDS)-0833, 2021). A site's number counts its element's sites in the structure's order.", "Spin–orbit coupling is left out, which can move the gradients at and beside Ir. In our tests it moved some heavy elements' by next to nothing, and Bi's in Bi₂Se₃ by over half.", "The remaining notes are on the crystal's structure and ground state.", "r²SCAN puts the magnetic metals Cr, Fe and Co too low in energy beside many of their compounds, so one that has been made can seem unstable, most of all where that element is among its competing phases."], "caution": "Some of these results are doubtful; see the notes after them.", "structure": {"cell": {"a": 12.269, "b": 4.144, "c": 6.463, "beta": 120.59}, "sites": [["V", "4i", 0.096, 0, 0.4604], ["V", "4i", 0.1832, 0, 0.9154], ["V", "4i", 0.3588, 0, 0.8057], ["V", "4i", 0.4511, 0, 0.2754], ["Cr", "4i", 0.2749, 0, 0.3647], ["Ir", "2a", 0, 0, 0]], "relaxed_in": "r²SCAN", "starting_structure": "a guess, made by putting other elements into another crystal's structure, and relaxing or resizing it with learned potentials"}, "values": {"sites": {"V1": {"Vzz_1e21_V_per_m2": 0.42, "asymmetry": 0.09, "isotope": "51V", "quadrupole_coupling_size_MHz": 0.531, "highest_NQR_line_MHz": 0.114}, "V2": {"Vzz_1e21_V_per_m2": -0.54, "asymmetry": 0.54, "isotope": "51V", "quadrupole_coupling_size_MHz": 0.676, "highest_NQR_line_MHz": 0.14}, "V3": {"Vzz_1e21_V_per_m2": 0.88, "asymmetry": 0.66, "isotope": "51V", "quadrupole_coupling_size_MHz": 1.1, "highest_NQR_line_MHz": 0.226}, "V4": {"Vzz_1e21_V_per_m2": -2.1, "asymmetry": 0.28, "isotope": "51V", "quadrupole_coupling_size_MHz": 2.64, "highest_NQR_line_MHz": 0.561}, "Cr": {"Vzz_1e21_V_per_m2": 1.58, "asymmetry": 0.05, "isotope": "53Cr", "quadrupole_coupling_size_MHz": 5.73, "highest_NQR_line_MHz": 2.86}, "Ir": {"Vzz_1e21_V_per_m2": 5.22, "asymmetry": 0.43, "Vzz_axis": "at 48° to its shortest bond (to V)", "isotope": "191Ir", "quadrupole_coupling_size_MHz": 103, "highest_NQR_line_MHz": 53.0}}}, "ground_state": {"method": "r²SCAN", "program": "dft", "energy_above_hull_meV_per_atom": 20, "magnetic_order": "none"}, "notes_on_the_results": {"notes": ["At Ir, a coarser mesh of k-points changes the gradient by 6%.", "By Löwdin's projections in the DFT code, Ir's d orbitals hold 7.88 electrons, and dxy + dx²−y² − (dxz + dyz)/2 − dz² is +0.04, with z along the axis of Vzz. These counts move charge from anions to cations, so they compare only between sites with like neighbours, and to about 0.03 electron. A positive imbalance makes Vzz more positive, but uneven p orbitals, which aren't counted, often outweigh it.", "The gradient at Ir is less sure than the known error says.", "At V1, V2, V3, V4 and Cr, a coarser mesh of k-points may change the gradient by up to a quarter, or by 0.04 × 10²¹ V/m² where it is small."]}, "run_times": {"this_property": ["r²SCAN single point with electric field gradients (11 atoms, 1,296 k-points): 96 s on 4 vCPUs (Intel Xeon).", "r²SCAN single point with electric field gradients on a coarser k-mesh as a check (11 atoms, 640 k-points): 72 s on 4 vCPUs (Intel Xeon).", "r²SCAN single point (11 atoms, 640 k-points): 23 s on 16 vCPUs (AMD EPYC).", "Together these used 17 vCPU-minutes."]}}